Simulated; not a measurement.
{"formula": "La2Y3Co2", "space_group": "C2/m", "property": "plasma frequency and Fermi velocity", "method": {"name": "r²SCAN", "program": "The DFT code and BoltzTraP2 26.3.1", "known_error": "In our tests on 28 metals, its plasma frequencies missed the measured ones by 13% in the median and were mostly too high, most of all in the magnets Fe and FeSn, at 1.7 and 2.6 times the measured."}, "notes": ["BoltzTraP2 interpolated the bands from 770 irreducible k-points. The sums over the Fermi surface are at 300 K, without spin–orbit coupling. The plasma frequency is Drude's, unscreened. All electrons are taken to have one mean free path λ, which isn't calculated. Correlations that make electrons heavier are left out.", "These are the figures of the magnetic order that is given, and can change much with that order.", "The remaining notes are on the crystal's structure and ground state.", "r²SCAN puts the magnetic metals Cr, Fe and Co too low in energy beside many of their compounds, so one that has been made can seem unstable, most of all where that element is among its competing phases."], "caution": "The crystal's structure or ground state is in some doubt; see the notes after the results.", "values": {"plasma_frequency_eV": 2.58, "rms_fermi_velocity_1e5_m_per_s": 2.93, "resistivity_times_mean_free_path_1e-16_ohm_m2": 23.1, "lowest_plasma_frequency_eV": 2.22, "highest_plasma_frequency_eV": 2.98, "resistivity_times_mean_free_path_along_best_axis_1e-16_ohm_m2": 18.1, "resistivity_times_mean_free_path_along_worst_axis_1e-16_ohm_m2": 29.8, "spin_polarisation_of_current_percent": -18}, "structure": {"cell": {"a": 12.775, "b": 4.001, "c": 9.302, "beta": 121.52}, "sites": [["La", "4i", 0.4074, 0, 0.6058], ["Y", "2a", 0, 0, 0], ["Y", "4i", 0.206, 0, 0.8161], ["Co", "4i", 0.4216, 0, 0.1281]], "relaxed_in": "r²SCAN", "starting_structure": "a calculated one from the Alexandria database"}, "ground_state": {"method": "r²SCAN", "program": "dft", "energy_above_hull_meV_per_atom": 75, "magnetic_order": "ferromagnetic", "kind_of_order_is_decided_in_this_method": false}, "notes_on_the_results": {"notes": ["The plasma frequency is 2.98 eV along b, 2.47 at 16° from the normal to the ab plane and 2.22 at 16° from a, with a root mean square of 2.58.", "The resistivity times λ is 18.1 × 10⁻¹⁶ Ω m² along b, 24.3 at 6° from the normal to the ab plane and 29.8 at 6° from a, with a harmonic mean of 23.1.", "The mean plasma frequency is 1.65 eV for the majority spin and 1.98 eV for the minority spin, which add in squares. In these sums the two spins have 0.38 and 0.47 states per eV and atom, with root-mean-square velocities of 2.81 and 3.03 × 10⁵ m/s. With one relaxation time, the current's spin polarisation is 18%, in favour of the minority spin.", "The remaining notes are on the crystal's structure and ground state.", "The magnetic order is undecided, since the lowest states are too close to rank with confidence. DFT often gives a metal weak moments that the real one lacks, so this one's may not be real."]}, "run_times": {"this_property": ["r²SCAN single point with band energies, 5 runs (7 atoms, 432 k-points, spin-polarised): from 35 s (bands at 295 k-points) to 46 s (bands at 770 k-points) on 16 vCPUs (AMD EPYC), summing to 3.3 min.", "BoltzTraP2, band interpolation and Boltzmann transport, 3 runs (7 atoms): from 5 s (13 bands, 111 irreducible k-points) to 7 s (12 bands, 770 irreducible k-points) on 4 vCPUs (AMD EPYC), summing to 18 s.", "Together these used 55 vCPU-minutes."]}}